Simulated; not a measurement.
{"molecule": "CrO2(OH)", "what": "The cross section and rate for the ionisation of hydroxodioxochromium by electrons, with its polarisability, in the gas", "formula": "HCrO3", "ligands": {"OH": "hydroxo"}, "about": "Each species is calculated as one molecule in vacuum, in its lowest form found. Molecules are chosen to fill series, and some have never been made.", "series": ["The ions of MO2(OH), in the gas", "The ions of CrO2X, in the gas", "The ions of CrOₙ(OH), in the gas", "The ions of CrO2(OH)ₙ, in the gas"], "method": {"structure": "The lowest form found of the neutral, a doublet, from starts that the learned potential OrbMol-v2 proposed. It was relaxed in ωB97X-D3(BJ), in PySCF.", "cross_section": "The binary-encounter-Bethe (BEB) model of Kim and Rudd (Phys. Rev. A 50, 3954), a formula with no fitted constant, on the binding and kinetic energies of Hartree–Fock orbitals from PySCF 2.15.1. Those are in def2-TZVP. The level with the largest share (38%) of the orbital that ωB97X-D3(BJ)'s ion lacks is moved to ωB97M-V's vertical ionisation energy, as is any that lies above that, and the others keep Hartree–Fock's energies, which are often too deep. The rates depend strongly on those levels, so they're rougher than the peak. It's the total over all the ions that a collision gives, but leaves out excitation followed by autoionisation. Orbitals of like energies are listed together. Atoms beyond Ne have that basis uncontracted, and SBKJC core potentials, after Huo and Kim (Chem. Phys. Lett. 319, 576). Ionisation from those cores is left out.", "on_G₀W₀'s_levels": "The same sum, on ωB97X-D3(BJ)'s orbitals in that basis, with their binding energies from PySCF's G₀W₀ (density-fitted, by analytic continuation), and with no level moved. Each estimates a band of the photoelectron spectrum, without spin–orbit coupling, though beyond about 20 eV a real band often breaks up into satellites. Levels that DFT puts deeper than 40 eV only keep DFT's energies, and are marked so. A level's make-up is Löwdin's, in the free atoms' orbitals. Each spin has levels of its own, which only roughly stand for the ion's multiplets.", "dipole_and_polarisability": "ωB97M-V without its VV10 term, in PySCF, with all electrons in x2c-TZVPPall and diffuse functions. The polarisability is the electronic part alone, from the dipole in small static fields."}, "checks_against_measurements": ["On 1 measured peak cross section of a transition metal's compound, BEB on Hartree–Fock's levels is off by 0.30 Å² (2.0%), but that is too few to judge. BEB on G₀W₀'s levels is off by 9.7%.", "The rates, and the cross sections away from the peak, aren't checked.", "On 23 measured first photoelectron bands of transition metals' compounds (mostly closed shells), G₀W₀ is off by a mean of 0.25 eV (2.6%) and at most 0.7 eV, which passes the limit of 5% that was set beforehand. Their deeper levels aren't checked.", "On 16 measured polarisabilities (of hydrides, halides, three metallocenes and OsO4), ωB97M-V is off by a mean of 0.31 Å³ (3.6%), which passes the limit of 6% that was set beforehand, as do its trends. It had no case like this one, so this counts as unchecked."], "doubts": ["Some of these results are doubtful; see the notes after them."], "vertical_ionisation_energy_eV": {"ωB97M-V": 10.79, "PBE0-D3(BJ)": 10.73, "r²SCAN-D4": 10.28, "B2GP-PLYP-D3(BJ)": 7.26, "CCSD(T)": 10.05}, "Hartree–Fock_orbitals_[binding_eV,kinetic_eV,electrons]": [[13.2, 59.8, 1], [13.7, 65.9, 2], [13.7, 71.8, 1, "moved to the ionisation energy"], [14.5, 56.4, 1], [14.8, 65.8, 2], [15.3, 62.6, 2], [15.3, 80.4, 1], [15.7, 70.0, 2], [16.9, 76.3, 2], [17.6, 79.6, 2], [19.1, 95.6, 1], [20.0, 58.0, 1], [21.2, 110.3, 1], [34.7, 86.5, 3], [35.3, 84.0, 1], [36.9, 74.9, 2], [66.2, 85.2, 2], [68.3, 83.5, 2], [69.3, 85.9, 2], [102.3, 46.5, 1], [104.3, 46.8, 1], [560.9, 794.6, 6]], "BEB_cross_section_Å²": {"12 eV": 0.0386, "15 eV": 0.248, "20 eV": 1.42, "30 eV": 3.58, "50 eV": 5.78, "70 eV": 6.63, "100 eV": 6.98, "200 eV": 6.27, "500 eV": 4.08, "1000 eV": 2.58}, "its_peak": {"eV": 105, "Å²": 6.99}, "BEB_rate_coefficient_for_Maxwellian_electrons_m³_per_s": {"kT = 2 eV": {"value": 4.6e-17, "with_the_methods'_highest_and_lowest_ionisation_energies": [4.6e-17, 2.4e-16]}, "kT = 3 eV": {"value": 5.5e-16, "with_the_methods'_highest_and_lowest_ionisation_energies": [5.5e-16, 1.3e-15]}, "kT = 5 eV": {"value": 5e-15, "with_the_methods'_highest_and_lowest_ionisation_energies": [5e-15, 7.7e-15]}, "kT = 10 eV": {"value": 3.4e-14, "with_the_methods'_highest_and_lowest_ionisation_energies": [3.4e-14, 4.1e-14]}}, "on_G₀W₀'s_levels": {"G₀W₀_levels_[binding_eV,kinetic_eV,electrons,make-up]": [[10.8, 97.3, 1, "50% O 2p, 40% Cr 3d"], [11.9, 67.5, 2, "98% O 2p"], [12.8, 59.5, 2, "96% O 2p"], [12.8, 68.9, 2, "94% O 2p"], [13.7, 73.9, 3, "74% O 2p, 23% Cr 3d"], [14.1, 77.5, 1, "63% O 2p, 36% Cr 3d"], [14.1, 89.2, 2, "56% O 2p, 38% Cr 3d"], [14.6, 81.5, 1, "68% O 2p, 24% Cr 3d"], [14.9, 95.4, 1, "55% O 2p, 36% Cr 3d"], [15.1, 83.7, 2, "60% O 2p, 34% Cr 3d"], [18.1, 64.0, 2, "67% O 2p"], [28.7, 90.0, 2, "87% O 2s"], [29.3, 85.6, 2, "84% O 2s"], [31.6, 75.8, 2, "76% O 2s"], [56.2, 83.8, 2, "98% Cr 3p", "DFT's"], [57.7, 83.3, 4, "97% Cr 3p", "DFT's"], [87.3, 45.8, 2, "97% Cr 3s", "DFT's"], [524.3, 793.9, 6, "100% O 1s", "DFT's"]], "BEB_cross_section_Å²": {"12 eV": 0.0346, "15 eV": 0.606, "20 eV": 2.24, "30 eV": 4.67, "50 eV": 7.13, "70 eV": 8.04, "100 eV": 8.36, "200 eV": 7.4, "500 eV": 4.77, "1000 eV": 3.01}, "its_peak": {"eV": 100, "Å²": 8.36}, "BEB_rate_coefficient_for_Maxwellian_electrons_m³_per_s": {"kT = 2 eV": 8.4e-17, "kT = 3 eV": 9.3e-16, "kT = 5 eV": 7.6e-15, "kT = 10 eV": 4.6e-14}, "agreement": "Its first level, at 10.80 eV, is within 1% of ωB97M-V's vertical ionisation energy. Its peak is 20% above that on Hartree–Fock's levels, and its rate at kT = 3 eV is 69% above theirs."}, "in_ωB97M-V": {"dipole_moment_D": 2.72, "mean_polarisability_Å³": 6.22}, "atoms_in_ωB97X-D3(BJ)_Å": "Cr 0.000 0.000 0.000; O 0.260 0.479 -1.457; O 0.248 1.033 1.138; O -0.466 -1.657 0.323; H -0.602 -2.019 1.204", "notes_on_the_results": {"doubts": ["ωB97M-V is 0.75 eV from CCSD(T) for the vertical ionisation energy, so the main value is unsure.", "CCSD(T) is unsure, since its triples move it by 0.99 eV for the vertical ionisation energy.", "The double hybrid lies 3.02 eV outside the other functionals' range for the vertical ionisation energy. Either side may be wrong, as where one determinant describes a species badly.", "In the reference determinant of CCSD(T), CrO2(OH) is a mixture of spins (⟨S²⟩ is 1.05, against 0.75 for a pure doublet), which makes CCSD(T) and B2GP-PLYP-D3(BJ) less sure."]}, "run_times": ["ωB97X-D3(BJ) relaxations of a neutral species, with its vibrations, and its single points in four functionals and with spin–orbit coupling, and its ions at that structure, its Hartree–Fock orbitals and its dipole in small fields, in PySCF (5 atoms): 341 s on 4 vCPUs (AMD EPYC).", "ωB97X-D3(BJ) single points of a neutral and its cation, with the neutral's Hartree–Fock orbitals and G0W0 levels, in PySCF (5 atoms): 68 s on 4 vCPUs (AMD EPYC)."]}